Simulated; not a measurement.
{"formula": "VTe4At", "space_group": "P-1", "property": "electric field gradients and quadrupole couplings", "method": {"name": "r²SCAN+rVV10", "program": "dft", "known_error": "In our tests on 74 crystals, none a known magnet or with a U, 83 quadrupole couplings lay typically 10% from the measured ones, but small ones can be far off, and in four salts with nearly degenerate d orbitals Fe's Mössbauer splittings were mostly 1.6 to 3 times too large."}, "notes": ["The gradients are for atoms at rest. Vzz is the tensor's principal value of largest size. A coupling is the size of eQVzz/h, for the isotope's tabulated quadrupole moment Q (Stone, IAEA, INDC(NDS)-0833, 2021). A site's number counts its element's sites in the structure's order.", "Spin–orbit coupling is left out, which can move the gradients at and beside Te and At. In our tests it moved some heavy elements' by next to nothing, and Bi's in Bi₂Se₃ by over half.", "We haven't compared a gradient at At with measurement, so the known error doesn't cover it.", "The gradients are those of the magnetic state, whose order, uneven filling of the orbitals or slight distortion can give a site a gradient or an asymmetry that the structure's symmetry forbids. Where it makes a site's atoms differ, the largest is given. An NQR line leaves out the hyperfine field of that order, which would split it.", "The remaining notes are on the crystal's structure and ground state.", "Nearly all the compounds of At from which the hull is built are copies of like elements' compounds, so a missing competing phase is likelier than usual.", "Spin–orbit coupling, left out unless a result names it, is strong in At. In our r²SCAN tests it raised four astatides' formation energies by 0.2 eV per At atom, lowered KAtF₄'s by as much, and narrowed the astatides' gaps by up to 0.9 eV.", "The ground state's band edges weren't searched for again with spin–orbit coupling, so its gap with that may be too wide. The ground state's two gaps alone don't show whether spin–orbit coupling has inverted the bands.", "Without a U, the gap in r²SCAN+rVV10 of a compound with moments on an open d shell can be several times too narrow.", "With spin–orbit coupling a gap in r²SCAN+rVV10 is usually too narrow, unless the bands are inverted, so it needn't be nearer the real one than the gap without.", "r²SCAN+rVV10 can choose the wrong magnetic order, or give one to a crystal that really has none."], "caution": "Some of these results are doubtful; see the notes after them.", "structure": {"cell": {"a": 7.011, "b": 7.86, "c": 8.415, "alpha": 111.15, "beta": 100.38, "gamma": 104.32}, "sites": [["V", "2i", 0.2806, 0.0033, 0.4983], ["Te", "2i", 0.0163, 0.9033, 0.7028], ["Te", "2i", 0.1157, 0.2985, 0.6553], ["Te", "2i", 0.399, 0.8671, 0.1969], ["Te", "2i", 0.4373, 0.7425, 0.5678], ["At", "2i", 0.2374, 0.3876, 0.0932]], "relaxed_in": "r²SCAN+rVV10", "starting_structure": "a guess, made by putting other elements into another crystal's structure, with its cell estimated from like compounds, by learned potentials and a fit to DFT's volumes"}, "values": {"sites": {"V": {"Vzz_1e21_V_per_m2": 2.56, "asymmetry": 0.66, "Vzz_axis": "along a", "isotope": "51V", "quadrupole_coupling_size_MHz": 3.21, "highest_NQR_line_MHz": 0.657}, "Te1": {"Vzz_1e21_V_per_m2": -27.2, "asymmetry": 0.84}, "Te2": {"Vzz_1e21_V_per_m2": 42.3, "asymmetry": 0.56}, "Te3": {"Vzz_1e21_V_per_m2": 54.7, "asymmetry": 0.03}, "Te4": {"Vzz_1e21_V_per_m2": 37.6, "asymmetry": 0.16}, "At": {"Vzz_1e21_V_per_m2": -64.6, "asymmetry": 0.1}}}, "ground_state": {"method": "r²SCAN+rVV10", "program": "dft", "energy_above_hull_meV_per_atom": 56, "magnetic_order": "antiferromagnetic"}, "notes_on_the_results": {"notes": ["By Löwdin's projections, V's d orbitals hold 3.95 electrons, and dxy + dx²−y² − (dxz + dyz)/2 − dz² is +0.19, with z along the axis of Vzz. These counts move charge from anions to cations, so they compare only between sites with like neighbours, and to about 0.03 electron. A positive imbalance makes Vzz more positive, but uneven p orbitals, which aren't counted, often outweigh it.", "Where the asymmetry is near 1, Vzz's sign and axis say little.", "The remaining notes are on the crystal's structure and ground state.", "The crystal's relaxation moved far from the starting structure."]}, "run_times": {"this_property": ["r²SCAN+rVV10 single point with electric field gradients (24 atoms, 56 k-points, spin-polarised): 4.1 min on 16 vCPUs (AMD EPYC).", "r²SCAN+rVV10 single point (24 atoms, 56 k-points, spin-polarised): 4.5 min on 16 vCPUs (Intel Xeon).", "Together these used 2.3 vCPU-hours."]}}